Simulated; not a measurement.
{"material": "amorphous SiO₂/largely crystalline HfO₂ with an oxide layer of 50% Ce and 50% Nb", "family": "dipole layers between amorphous silica and largely crystalline hafnia", "design": {"dopant": "Nb", "codopant": "Ce", "share": 50}, "added_cations_1e14_per_cm2": {"Ce": 3.63, "Nb": 3.63}, "method": "Learned potentials made this structure. NEP89 quenched the two films, and PET-MAD relaxed them, and then, with every mass set to 25 u, melted the middle of the stack at 5000 K, held it at 3200 K for 4.5 ps, cooled it to 1400 K in 9 ps and then to 100 K, and relaxed it. r²SCAN at 500 eV (PAW, Γ point, dipole correction) then relaxed it for up to 12 steps, towards 0.12 eV/Å. Atoms tagged 0 stayed where the potentials put them, and those tagged 2 moved as one body. The undoped stacks' and crystalline oxides' values were calculated beforehand in the DFT code, with the same PAW files. A threshold shift is the vacuum step of a blank, which is the same stack with a layer of HfO₂, less this stack's.", "check_against_measurements": "This method missed its check: for six elements, differences between mean shifts were 0.32 V off, where 0.25 was allowed and predicting no change gives 0.44. That supports a large change's direction, and not its size. The other quantities are unchecked. No measured shift was compared for Ce. No measured shift was compared for Nb.", "limits": "There is no silicon channel, gate metal or fixed charge, and the layer was put at the interface by hand. The potentials have no explicit long-range electrostatics. PET-MAD's energies favour large dipoles more than r²SCAN's do, so it probably exaggerates differences between layers. The slab's free faces can set its gap. The melt's height is fixed by an assumed volume for each oxide, which the added thickness mostly repeats.", "note": "This is one small glass. Its step scatters from glass to glass by 0.6 to 1.2 V, depending on the layer, so only the mean of many is a prediction. A state's shares are as the DFT code divides it among the atoms, and another division would give other shares.", "zero_of_the_shifts": "The blank only adds HfO₂ to HfO₂, which should shift nothing, yet its vacuum step lies 0.26 ± 0.05 V from that of the stack with no layer, for an unknown cause. So the zero of these shifts is unsure by about that much, and those from the blank were mostly more negative than the measured ones.", "threshold_shift_of_all_cells_V": {"mean": -0.477, "standard_error": 0.052, "cells": 123, "mean_from_the_stack_with_no_layer": -0.204}, "r2SCAN": {"vacuum_step_hafnia_less_silica_eV": -0.263, "slab_gap_eV": 0.34, "highest_filled_state_shares": {"O": 0.95, "Si": 0.0, "Hf": 0.05, "Ce": 0.0, "Nb": 0.0}, "lowest_empty_state_shares": {"O": 0.03, "Si": 0.0, "Hf": 0.0, "Ce": 0.97, "Nb": 0.0}, "threshold_shift_V": -0.753, "largest_force_left_eV_per_angstrom": 0.114, "dopants": {"Ce": {"effective_coordination_number": 5.46, "oxygen_bond_angstrom": 2.258, "share_of_its_oxygens_on_Si": 0.24, "share_of_its_oxygens_on_Hf": 0.71}, "Nb": {"effective_coordination_number": 4.84, "oxygen_bond_angstrom": 1.928, "share_of_its_oxygens_on_Si": 0.18, "share_of_its_oxygens_on_Hf": 0.53}}, "Si_O_Si_bridges": 43, "oxygens_on_one_Si": 10, "O_O_bonds": 0}, "structure_from_the_learned_potentials": {"cell_angstrom": [10.5, 10.5, 30.0], "elements": "O Si O O O Si Si Si Si O O Si O O O O Si O O O O O O Si O Si O O O O O Si O O O O Si O O Si O O Si O Si Si O O O Si Si Si Si O Si Si O Si O O O Si Si O O O O O O O O O O Hf O O O Hf Hf Hf O O O Hf O O O O Hf Hf Hf Hf O Hf Hf O O O O O Hf Hf O O O Hf Hf Hf O O O O O O O Hf O O O O O O O Hf O O Hf Hf Hf O O Hf O O O O Hf O O O O O O Hf O O O Ce Ce O O O O O O O Nb O Ce O Nb O O O O Nb O O Nb Ce", "tags": "10011101111111000001100011010111011110101011100001010001110100000111000122221112212121111111212211222121222122221112111221121212211122112211221211111111111111111111111111", "positions_angstrom": [[4.467, 0.269, 13.308], [4.524, 10.298, 5.978], [1.972, 4.996, 6.524], [3.306, 10.361, 10.044], [2.156, 4.954, 10.905], [4.951, 3.317, 12.26], [3.104, 3.962, 7.094], [10.009, 7.51, 15.105], [6.049, 0.642, 13.048], [1.088, 8.904, 10.264], [4.775, 8.866, 18.43], [9.272, 7.264, 12.259], [5.97, 2.075, 12.274], [7.446, 4.248, 10.891], [4.598, 0.019, 7.616], [3.506, 0.895, 5.314], [0.924, 6.164, 6.989], [7.426, 4.479, 6.371], [9.435, 8.549, 8.688], [0.366, 3.031, 13.107], [9.067, 1.115, 12.136], [1.912, 10.171, 6.919], [0.801, 6.593, 8.558], [9.848, 1.529, 6.322], [2.344, 6.524, 16.97], [7.429, 4.669, 12.446], [3.828, 8.836, 5.754], [2.075, 0.362, 12.148], [4.62, 3.964, 6.427], [10.232, 6.459, 16.337], [5.878, 4.509, 12.946], [0.126, 7.75, 9.548], [3.237, 8.404, 8.272], [8.353, 3.57, 13.19], [2.264, 2.7, 16.988], [5.653, 7.574, 11.841], [2.33, 9.601, 11.13], [7.57, 10.186, 7.571], [8.108, 6.159, 12.55], [2.565, 8.672, 6.798], [8.942, 8.86, 12.14], [9.697, 3.078, 6.728], [9.382, 2.325, 13.144], [6.363, 5.172, 18.976], [5.574, 7.331, 10.25], [2.15, 1.126, 6.197], [9.974, 0.565, 7.635], [9.91, 5.659, 6.605], [6.497, 2.114, 6.958], [3.566, 4.942, 10.083], [7.138, 0.727, 6.387], [8.346, 10.284, 11.532], [8.919, 4.444, 7.076], [8.658, 4.427, 8.695], [4.135, 9.626, 8.9], [7.275, 4.914, 9.448], [5.403, 8.776, 9.509], [3.057, 1.126, 13.243], [6.092, 4.233, 8.573], [3.044, 8.425, 11.969], [2.488, 2.455, 7.093], [8.942, 10.105, 8.453], [6.124, 3.7, 7.03], [1.508, 7.546, 6.315], [8.492, 1.073, 5.542], [6.883, 6.499, 9.655], [8.595, 0.037, 9.963], [10.019, 6.898, 10.844], [3.309, 4.565, 8.559], [6.03, 0.002, 5.442], [0.724, 1.404, 5.465], [4.524, 3.847, 10.801], [3.596, 2.751, 22.868], [5.346, 3.867, 23.149], [0.099, 5.277, 22.667], [5.339, 5.238, 24.618], [7.087, 9.598, 18.913], [7.32, 0.096, 20.617], [7.033, 3.597, 20.211], [7.099, 1.284, 24.258], [7.096, 0.028, 22.677], [7.774, 7.069, 17.595], [1.845, 10.488, 24.63], [9.741, 2.01, 18.302], [7.093, 8.001, 22.859], [8.1, 0.922, 17.221], [8.403, 7.784, 14.924], [8.765, 9.21, 21.106], [0.726, 7.306, 18.238], [3.676, 9.265, 20.173], [0.185, 4.85, 20.408], [2.229, 0.642, 17.7], [3.584, 5.278, 22.667], [8.876, 5.031, 17.365], [8.849, 3.866, 23.152], [8.842, 5.241, 24.619], [8.824, 4.032, 21.041], [5.196, 4.093, 21.006], [8.851, 10.488, 24.629], [5.346, 10.489, 24.632], [5.343, 9.119, 23.159], [3.552, 5.242, 20.448], [3.593, 0.027, 22.675], [4.292, 7.105, 20.188], [0.098, 2.751, 22.87], [3.589, 6.529, 24.253], [1.846, 3.868, 23.155], [0.776, 2.469, 15.366], [0.098, 0.029, 22.671], [0.092, 8.003, 22.862], [5.35, 2.431, 24.678], [1.838, 7.682, 24.682], [5.497, 9.373, 21.013], [1.646, 6.28, 19.728], [9.735, 5.993, 18.945], [3.597, 1.282, 24.258], [6.414, 9.153, 16.233], [9.541, 1.61, 14.588], [6.966, 0.579, 14.357], [1.849, 2.431, 24.686], [5.344, 7.679, 24.68], [3.509, 8.263, 14.773], [1.833, 9.225, 20.994], [7.091, 6.532, 24.248], [5.769, 6.994, 14.366], [7.089, 5.277, 22.663], [3.654, 8.265, 16.774], [8.844, 9.119, 23.155], [0.098, 1.28, 24.259], [9.035, 1.074, 20.031], [2.17, 8.953, 18.0], [0.021, 10.061, 20.42], [7.1, 2.752, 22.865], [8.839, 7.681, 24.679], [10.374, 6.962, 13.519], [1.97, 4.101, 21.064], [1.842, 9.119, 23.156], [3.592, 8.002, 22.868], [7.124, 5.057, 16.203], [3.764, 4.615, 18.41], [1.843, 5.239, 24.629], [8.847, 2.432, 24.685], [0.32, 0.987, 16.764], [0.092, 6.533, 24.252], [5.604, 2.721, 17.322], [4.263, 4.594, 15.828], [0.916, 0.906, 19.213], [1.496, 4.956, 12.877], [5.67, 0.458, 17.746], [9.916, 3.542, 16.537], [3.404, 5.859, 13.196], [3.848, 10.407, 16.601], [0.29, 3.521, 19.023], [3.533, 2.726, 12.895], [2.202, 1.281, 14.575], [6.778, 10.225, 11.905], [5.63, 4.511, 17.278], [0.064, 8.947, 15.499], [6.383, 7.532, 19.235], [6.402, 1.723, 19.891], [6.751, 7.377, 15.917], [3.67, 0.543, 19.177], [10.239, 8.808, 18.939], [1.618, 4.393, 15.076], [8.146, 3.471, 18.471], [2.7, 4.602, 16.727], [5.194, 6.8, 17.08], [4.272, 6.388, 10.042], [4.247, 7.482, 13.231], [8.667, 10.324, 15.638]]}, "structure_after_r2SCAN": {"cell_angstrom": [10.5, 10.5, 30.0], "elements": "O Si O O O Si Si Si Si O O Si O O O O Si O O O O O O Si O Si O O O O O Si O O O O Si O O Si O O Si O Si Si O O O Si Si Si Si O Si Si O Si O O O Si Si O O O O O O O O O O Hf O O O Hf Hf Hf O O O Hf O O O O Hf Hf Hf Hf O Hf Hf O O O O O Hf Hf O O O Hf Hf Hf O O O O O O O Hf O O O O O O O Hf O O Hf Hf Hf O O Hf O O O O Hf O O O O O O Hf O O O Ce Ce O O O O O O O Nb O Ce O Nb O O O O Nb O O Nb Ce", "tags": "10011101111111000001100011010111011110101011100001010001110100000111000122221112212121111111212211222121222122221112111221121212211122112211221211111111111111111111111111", "positions_angstrom": [[4.405, 0.358, 13.279], [4.524, 10.298, 5.978], [1.972, 4.996, 6.524], [3.298, 10.391, 10.017], [2.111, 5.012, 10.874], [4.892, 3.398, 12.261], [3.104, 3.962, 7.094], [9.936, 7.661, 15.049], [5.988, 0.72, 13.014], [1.075, 8.945, 10.238], [4.68, 9.002, 18.412], [9.224, 7.34, 12.226], [5.921, 2.169, 12.281], [7.426, 4.281, 10.894], [4.598, 0.019, 7.616], [3.506, 0.895, 5.314], [0.924, 6.164, 6.989], [7.426, 4.479, 6.371], [9.435, 8.549, 8.688], [0.282, 3.12, 13.035], [8.984, 1.186, 12.133], [1.912, 10.171, 6.919], [0.801, 6.593, 8.558], [9.848, 1.529, 6.322], [2.279, 6.657, 16.914], [7.368, 4.75, 12.435], [3.828, 8.836, 5.754], [2.029, 0.438, 12.104], [4.62, 3.964, 6.427], [10.169, 6.631, 16.286], [5.812, 4.608, 12.922], [0.131, 7.768, 9.541], [3.237, 8.404, 8.272], [8.274, 3.658, 13.21], [2.186, 2.837, 16.938], [5.634, 7.609, 11.826], [2.302, 9.668, 11.103], [7.57, 10.186, 7.571], [8.068, 6.23, 12.517], [2.565, 8.672, 6.798], [8.87, 8.924, 12.098], [9.697, 3.078, 6.728], [9.297, 2.414, 13.121], [6.323, 5.343, 18.933], [5.562, 7.348, 10.239], [2.15, 1.126, 6.197], [9.974, 0.565, 7.635], [9.91, 5.659, 6.605], [6.497, 2.114, 6.958], [3.531, 4.989, 10.07], [7.138, 0.727, 6.387], [8.281, 10.355, 11.505], [8.919, 4.444, 7.076], [8.658, 4.427, 8.695], [4.135, 9.626, 8.9], [7.27, 4.925, 9.44], [5.408, 8.789, 9.496], [2.988, 1.207, 13.218], [6.092, 4.233, 8.573], [3.015, 8.496, 11.945], [2.488, 2.455, 7.093], [8.942, 10.105, 8.453], [6.124, 3.7, 7.03], [1.508, 7.546, 6.315], [8.492, 1.073, 5.542], [6.868, 6.51, 9.643], [8.598, 0.087, 9.946], [10.013, 6.942, 10.844], [3.309, 4.565, 8.559], [6.03, 0.002, 5.442], [0.724, 1.404, 5.465], [4.486, 3.904, 10.795], [3.545, 2.908, 22.823], [5.295, 4.025, 23.104], [0.048, 5.435, 22.622], [5.288, 5.396, 24.573], [7.007, 9.78, 18.867], [7.275, 0.257, 20.589], [6.98, 3.747, 20.174], [7.048, 1.442, 24.214], [7.046, 0.185, 22.632], [7.724, 7.248, 17.553], [1.794, 10.645, 24.586], [9.688, 2.166, 18.293], [7.043, 8.159, 22.815], [8.027, 1.108, 17.2], [8.329, 7.918, 14.879], [8.704, 9.364, 21.053], [0.672, 7.446, 18.204], [3.633, 9.429, 20.188], [0.133, 5.009, 20.381], [2.146, 0.759, 17.661], [3.534, 5.436, 22.622], [8.823, 5.18, 17.329], [8.799, 4.023, 23.107], [8.792, 5.398, 24.574], [8.768, 4.192, 20.988], [5.144, 4.26, 20.943], [8.801, 10.646, 24.584], [5.296, 10.646, 24.587], [5.293, 9.276, 23.114], [3.491, 5.391, 20.438], [3.542, 0.184, 22.63], [4.244, 7.267, 20.168], [0.048, 2.908, 22.825], [3.539, 6.687, 24.208], [1.796, 4.026, 23.111], [0.704, 2.6, 15.336], [0.047, 0.186, 22.626], [0.042, 8.16, 22.818], [5.299, 2.588, 24.633], [1.788, 7.839, 24.637], [5.472, 9.53, 20.963], [1.598, 6.439, 19.687], [9.685, 6.13, 18.891], [3.547, 1.439, 24.214], [6.324, 9.273, 16.22], [9.467, 1.736, 14.575], [6.918, 0.634, 14.312], [1.798, 2.588, 24.641], [5.293, 7.836, 24.636], [3.476, 8.363, 14.724], [1.778, 9.374, 20.944], [7.04, 6.689, 24.203], [5.712, 7.076, 14.333], [7.038, 5.434, 22.618], [3.6, 8.42, 16.728], [8.794, 9.276, 23.11], [0.048, 1.437, 24.214], [8.987, 1.23, 19.999], [2.071, 9.106, 17.878], [-0.029, 10.209, 20.393], [7.05, 2.91, 22.82], [8.789, 7.838, 24.634], [10.316, 7.07, 13.495], [1.917, 4.256, 21.014], [1.791, 9.276, 23.111], [3.541, 8.159, 22.824], [7.067, 5.244, 16.156], [3.709, 4.77, 18.36], [1.792, 5.396, 24.584], [8.797, 2.589, 24.64], [0.233, 1.126, 16.737], [0.041, 6.69, 24.207], [5.556, 2.89, 17.292], [4.196, 4.732, 15.795], [0.87, 1.051, 19.178], [1.437, 5.02, 12.84], [5.587, 0.63, 17.736], [9.889, 3.718, 16.494], [3.316, 5.936, 13.157], [3.798, 10.556, 16.557], [0.23, 3.674, 18.994], [3.465, 2.808, 12.875], [2.117, 1.372, 14.54], [6.706, 10.317, 11.85], [5.583, 4.68, 17.248], [-0.017, 9.12, 15.372], [6.302, 7.699, 19.198], [6.349, 1.872, 19.837], [6.687, 7.506, 15.877], [3.609, 0.681, 19.125], [10.194, 8.952, 18.902], [1.585, 4.502, 14.984], [8.085, 3.636, 18.426], [2.645, 4.74, 16.71], [5.133, 6.937, 17.052], [4.243, 6.427, 10.026], [4.207, 7.553, 13.196], [8.613, 10.466, 15.657]]}, "run_times": ["melt and quench of 2 cells with the learned potential PET-MAD, 64 runs (170 atoms): 2,594 to 6,460 s each on 4 vCPUs (AMD EPYC, Intel Xeon).", "r²SCAN relaxation, 128 runs (170 atoms): 470 to 13,228 s each on 16 vCPUs (AMD EPYC, Intel Xeon).", "HSE06 single point, 4 runs (170 atoms): 803 to 1,091 s each on 16 vCPUs (AMD EPYC)."]}